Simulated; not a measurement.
{"material": "amorphous SiO₂/largely crystalline HfO₂ with an oxide layer of 75% Pa and 25% Eu", "family": "dipole layers between amorphous silica and largely crystalline hafnia", "design": {"dopant": "Pa", "codopant": "Eu", "share": 25}, "added_cations_1e14_per_cm2": {"Eu": 1.81, "Pa": 5.44}, "method": "Learned potentials made this structure. NEP89 quenched the two films, and PET-MAD relaxed them, and then, with every mass set to 25 u, melted the middle of the stack at 5000 K, held it at 3200 K for 4.5 ps, cooled it to 1400 K in 9 ps and then to 100 K, and relaxed it. r²SCAN in VASP at 420 eV (PAW, Γ point, dipole correction) then relaxed it for up to 12 steps, towards 0.12 eV/Å. Atoms tagged 0 stayed where the potentials put them, and those tagged 2 moved as one body. A threshold shift is the vacuum step of a blank, which is the same stack with a layer of HfO₂, less this stack's. The learned potential is poor for open 4f shells, so it melted Y in place of Eu, and only the DFT relaxation tells the two apart. There Eu is trivalent, with its 4f electrons held in the core, so their levels are left out of the gap. Our DFT code has no PAW file of Eu, Gd or Yb with 4f in the core, so VASP calculated these cells. The undoped ones are our DFT code's.", "check_against_measurements": "This method missed its check: for six elements, differences between mean shifts were 0.32 V off, where 0.25 was allowed and predicting no change gives 0.44. That supports a large change's direction, and not its size. The other quantities are unchecked. No measured shift was compared for Eu. No measured shift was compared for Pa.", "limits": "There is no silicon channel, gate metal or fixed charge, and the layer was put at the interface by hand. The potentials have no explicit long-range electrostatics. PET-MAD's energies favour large dipoles more than r²SCAN's do, so it probably exaggerates differences between layers. The slab's free faces can set its gap. The melt's height is fixed by an assumed volume for each oxide, which the added thickness mostly repeats.", "note": "This is one small glass. Its step scatters from glass to glass by 0.6 to 1.2 V, depending on the layer, so only the mean of many is a prediction. A state's shares are of its weight inside VASP's PAW spheres, and another division would give other shares.", "zero_of_the_shifts": "The blank only adds HfO₂ to HfO₂, which should shift nothing, yet its vacuum step lies 0.26 ± 0.05 V from that of the stack with no layer, for an unknown cause. So the zero of these shifts is unsure by about that much, and those from the blank were mostly more negative than the measured ones.", "threshold_shift_of_all_cells_V": {"mean": -0.34, "standard_error": 0.055, "cells": 128, "mean_from_the_stack_with_no_layer": -0.075}, "r2SCAN": {"vacuum_step_hafnia_less_silica_eV": -0.759, "slab_gap_eV": 2.085, "highest_filled_state_shares": {"O": 0.71, "Si": 0.0, "Hf": 0.03, "Pa": 0.24, "Eu": 0.01}, "lowest_empty_state_shares": {"O": 0.01, "Si": 0.0, "Hf": 0.0, "Pa": 0.99, "Eu": 0.0}, "threshold_shift_V": -0.668, "largest_force_left_eV_per_angstrom": 0.091, "dopants": {"Eu": {"effective_coordination_number": 5.82, "oxygen_bond_angstrom": 2.344, "share_of_its_oxygens_on_Si": 0.5, "share_of_its_oxygens_on_Hf": 0.58}, "Pa": {"effective_coordination_number": 5.41, "oxygen_bond_angstrom": 2.166, "share_of_its_oxygens_on_Si": 0.53, "share_of_its_oxygens_on_Hf": 0.43}}, "Si_O_Si_bridges": 37, "oxygens_on_one_Si": 22, "O_O_bonds": 0}, "structure_from_the_learned_potentials": {"cell_angstrom": [10.5, 10.5, 30.0], "elements": "O Si Si Si O O O Si O O O Si Si O Si O Si Si Si O Si O O Si O O O Si Si O O O O O Si O O Si O O Si O O O O Si O O Si O O O O Si O Si O O O Si Si O O Si O O O O O O O O O O O O O O O Hf O O O Hf O O O Hf O O Hf O Hf O O O O Hf O O O Hf O O Hf O O Hf Hf Hf O O O Hf O Hf O O O O O Hf Hf Hf Hf O O O Hf Hf O O Hf O O O Hf Hf Hf O Hf O O O O Pa O O Eu O O O Eu Pa Pa Pa O O O O O Pa O O O O O O O Pa", "tags": "00111100000110111001000110100110001110100111110011010100111110001101111012212111111212121221211121122221122121122121221212122111122212221121222111111111111111111111111111", "positions_angstrom": [[3.377, 3.662, 6.092], [4.443, 4.417, 7.076], [7.217, 6.674, 9.258], [1.59, 7.504, 13.742], [5.633, 5.603, 13.296], [2.593, 3.305, 10.641], [4.053, 10.207, 8.541], [3.452, 9.07, 7.538], [10.32, 10.194, 5.906], [0.429, 7.787, 7.189], [9.6, 4.135, 7.404], [9.682, 7.554, 10.519], [4.713, 0.063, 9.963], [0.727, 4.237, 5.448], [6.443, 2.886, 11.699], [7.848, 10.322, 12.159], [0.316, 4.249, 16.252], [1.226, 7.245, 8.537], [0.24, 4.218, 8.522], [4.171, 4.939, 15.52], [5.361, 7.169, 7.02], [0.87, 9.965, 8.361], [9.397, 2.346, 5.415], [7.798, 10.048, 16.498], [1.215, 6.19, 12.82], [4.699, 8.564, 6.634], [5.596, 7.343, 15.281], [9.644, 3.925, 5.817], [10.428, 0.563, 9.036], [8.161, 6.385, 13.098], [9.675, 8.421, 11.861], [4.219, 6.012, 6.953], [7.773, 5.666, 8.048], [6.551, 6.678, 6.028], [3.118, 9.932, 12.576], [4.485, 1.65, 9.951], [10.485, 3.636, 10.002], [0.819, 9.331, 6.861], [2.335, 0.821, 12.677], [2.749, 7.837, 8.376], [1.814, 3.294, 6.295], [8.399, 7.759, 9.544], [9.653, 5.96, 10.859], [2.077, 8.689, 12.748], [7.047, 9.633, 17.894], [5.438, 5.763, 14.917], [6.019, 4.172, 6.683], [0.948, 5.666, 8.634], [7.669, 0.387, 10.647], [6.316, 10.248, 9.99], [9.992, 1.498, 7.782], [7.479, 4.072, 12.257], [1.41, 1.772, 5.885], [4.09, 3.194, 10.013], [2.364, 9.515, 6.41], [7.235, 5.285, 6.538], [0.129, 7.852, 14.48], [3.953, 9.82, 11.174], [0.602, 7.886, 9.866], [1.1, 2.709, 10.814], [6.93, 5.654, 12.315], [4.112, 3.984, 8.601], [5.928, 7.349, 8.548], [10.37, 1.303, 6.201], [6.761, 6.145, 10.757], [0.866, 1.248, 10.175], [1.483, 3.366, 7.893], [9.026, 0.116, 9.762], [2.69, 7.208, 14.864], [4.689, 10.362, 16.603], [5.291, 3.781, 10.944], [8.346, 4.826, 5.422], [7.109, 10.225, 15.033], [3.379, 5.417, 22.768], [10.378, 0.166, 22.764], [8.686, 1.527, 20.883], [6.878, 7.944, 22.577], [3.252, 9.618, 18.801], [5.068, 1.508, 20.759], [3.361, 8.068, 20.339], [6.986, 2.414, 15.029], [7.005, 1.626, 18.902], [10.43, 6.937, 19.038], [10.379, 3.943, 24.153], [1.629, 1.512, 20.926], [8.627, 2.649, 24.524], [8.597, 4.089, 20.761], [1.628, 1.279, 23.047], [0.603, 3.002, 12.347], [5.128, 7.901, 24.533], [3.379, 3.941, 24.15], [8.53, 8.585, 16.153], [5.13, 1.278, 23.047], [8.676, 6.817, 20.964], [5.04, 6.952, 20.944], [10.445, 4.44, 14.636], [3.377, 2.69, 22.564], [8.765, 0.413, 19.13], [10.446, 1.603, 18.985], [1.632, 5.089, 24.584], [3.378, 0.163, 22.761], [8.628, 6.535, 23.064], [1.628, 2.649, 24.518], [5.148, 4.039, 20.524], [1.607, 5.505, 19.185], [8.629, 10.346, 24.581], [10.379, 5.419, 22.772], [6.762, 8.03, 20.505], [10.378, 9.198, 24.16], [1.577, 0.296, 19.311], [1.476, 3.093, 16.203], [5.129, 2.648, 24.519], [10.371, 2.694, 22.566], [8.737, 5.593, 19.261], [5.129, 5.088, 24.583], [10.314, 8.282, 20.494], [10.37, 7.946, 22.578], [8.626, 7.902, 24.539], [5.209, 2.505, 17.06], [6.877, 2.692, 22.565], [1.714, 6.757, 20.917], [8.628, 1.282, 23.05], [6.84, 3.046, 20.465], [5.131, 6.53, 23.061], [6.88, 3.941, 24.152], [8.463, 9.321, 20.407], [3.167, 1.665, 18.779], [6.677, 5.246, 15.913], [3.456, 3.038, 20.387], [3.379, 9.197, 24.156], [6.881, 5.417, 22.769], [1.63, 10.344, 24.578], [10.392, 2.98, 20.497], [5.128, 10.344, 24.579], [1.626, 7.902, 24.531], [8.63, 5.09, 24.585], [3.475, 3.49, 16.662], [7.018, 7.124, 16.901], [6.879, 9.196, 24.159], [5.32, 9.382, 20.189], [1.629, 6.532, 23.061], [6.88, 0.164, 22.764], [3.376, 7.942, 22.576], [7.141, 6.91, 18.93], [8.645, 0.824, 16.975], [3.546, 8.247, 16.632], [2.758, 7.118, 18.622], [5.697, 1.949, 12.773], [0.009, 7.645, 16.872], [5.144, 7.664, 17.689], [10.155, 0.312, 14.135], [0.997, 5.568, 16.915], [1.298, 1.836, 14.18], [7.388, 3.147, 16.838], [5.249, 1.031, 14.683], [9.984, 5.043, 12.693], [3.45, 2.103, 15.012], [7.255, 4.198, 18.66], [10.393, 4.388, 19.027], [10.4, 9.58, 18.775], [4.192, 9.871, 13.823], [9.011, 9.285, 13.628], [9.442, 3.552, 16.727], [1.722, 9.065, 16.585], [7.408, 1.998, 10.74], [1.616, 9.314, 20.702], [3.106, 4.251, 18.512], [8.776, 6.19, 17.21], [1.716, 4.07, 20.705], [5.053, 0.434, 18.688]]}, "structure_after_r2SCAN": {"cell_angstrom": [10.5, 10.5, 30.0], "elements": "O Si Si Si O O O Si O O O Si Si O Si O Si Si Si O Si O O Si O O O Si Si O O O O O Si O O Si O O Si O O O O Si O O Si O O O O Si O Si O O O Si Si O O Si O O O O O O O O O O O O O O O Hf O O O Hf O O O Hf O O Hf O Hf O O O O Hf O O O Hf O O Hf O O Hf Hf Hf O O O Hf O Hf O O O O O Hf Hf Hf Hf O O O Hf Hf O O Hf O O O Hf Hf Hf O Hf O O O O Pa O O Eu O O O Eu Pa Pa Pa O O O O O Pa O O O O O O O Pa", "tags": "00111100000110111001000110100110001110100111110011010100111110001101111012212111111212121221211121122221122121122121221212122111122212221121222111111111111111111111111111", "positions_angstrom": [[3.377, 3.662, 6.092], [4.443, 4.417, 7.076], [7.235, 6.695, 9.23], [1.602, 7.615, 13.704], [5.652, 5.661, 13.235], [2.596, 3.315, 10.652], [4.053, 10.207, 8.541], [3.452, 9.07, 7.538], [10.32, 10.194, 5.906], [0.429, 7.787, 7.189], [9.6, 4.135, 7.404], [9.68, 7.584, 10.483], [4.743, 0.101, 9.931], [0.727, 4.237, 5.448], [6.48, 2.955, 11.613], [7.797, 10.401, 12.098], [0.423, 4.446, 16.231], [1.226, 7.245, 8.537], [0.24, 4.218, 8.522], [4.214, 4.968, 15.448], [5.361, 7.169, 7.02], [0.87, 9.965, 8.361], [9.397, 2.346, 5.415], [7.929, 10.276, 16.425], [1.243, 6.277, 12.816], [4.699, 8.564, 6.634], [5.549, 7.43, 15.183], [9.644, 3.925, 5.817], [10.428, 0.563, 9.036], [8.203, 6.4, 13.095], [9.599, 8.485, 11.797], [4.219, 6.012, 6.953], [7.773, 5.666, 8.048], [6.551, 6.678, 6.028], [3.228, 9.997, 12.59], [4.496, 1.682, 9.936], [10.494, 3.654, 10.012], [0.819, 9.331, 6.861], [2.381, 0.854, 12.677], [2.749, 7.837, 8.376], [1.814, 3.294, 6.295], [8.437, 7.771, 9.459], [9.665, 5.998, 10.874], [2.238, 8.707, 12.699], [7.237, 10.012, 17.888], [5.437, 5.84, 14.857], [6.019, 4.172, 6.683], [0.948, 5.666, 8.634], [7.666, 0.452, 10.573], [6.345, 10.304, 9.886], [9.992, 1.498, 7.782], [7.516, 4.127, 12.19], [1.41, 1.772, 5.885], [4.088, 3.219, 10.013], [2.364, 9.515, 6.41], [7.235, 5.285, 6.538], [0.111, 8.045, 14.319], [4.071, 9.874, 11.199], [0.616, 7.899, 9.866], [1.099, 2.718, 10.832], [6.964, 5.698, 12.285], [4.112, 3.984, 8.601], [5.928, 7.349, 8.548], [10.37, 1.303, 6.201], [6.806, 6.212, 10.742], [0.848, 1.262, 10.185], [1.483, 3.366, 7.893], [9.03, 0.119, 9.744], [2.526, 7.399, 15.002], [4.877, 10.587, 16.512], [5.309, 3.847, 10.892], [8.346, 4.826, 5.422], [7.148, 10.393, 14.995], [3.568, 5.708, 22.54], [10.566, 0.457, 22.537], [8.866, 1.83, 20.685], [7.066, 8.236, 22.35], [3.486, 9.938, 18.693], [5.228, 1.805, 20.536], [3.544, 8.367, 20.151], [7.093, 2.585, 14.911], [7.204, 1.976, 18.726], [10.59, 7.207, 18.876], [10.567, 4.234, 23.926], [1.856, 1.799, 20.681], [8.815, 2.941, 24.297], [8.783, 4.385, 20.557], [1.817, 1.571, 22.82], [0.604, 3.03, 12.364], [5.316, 8.193, 24.306], [3.568, 4.233, 23.923], [8.598, 8.797, 16.075], [5.318, 1.57, 22.82], [8.843, 7.114, 20.753], [5.224, 7.251, 20.716], [10.527, 4.597, 14.603], [3.565, 2.982, 22.336], [8.94, 0.704, 18.97], [10.628, 1.873, 18.804], [1.821, 5.381, 24.357], [3.567, 0.455, 22.534], [8.817, 6.826, 22.837], [1.816, 2.94, 24.291], [5.305, 4.312, 20.363], [1.787, 5.812, 19.005], [8.817, 10.637, 24.354], [10.568, 5.71, 22.544], [6.944, 8.323, 20.299], [10.566, 9.49, 23.932], [1.752, 0.563, 19.064], [1.556, 3.268, 16.205], [5.317, 2.939, 24.292], [10.559, 2.986, 22.339], [8.919, 5.864, 19.07], [5.317, 5.38, 24.356], [10.466, 8.582, 20.296], [10.558, 8.237, 22.351], [8.814, 8.194, 24.312], [5.377, 2.634, 16.889], [7.066, 2.984, 22.337], [1.949, 7.049, 20.698], [8.816, 1.574, 22.822], [7.024, 3.375, 20.275], [5.319, 6.822, 22.834], [7.068, 4.233, 23.925], [8.647, 9.621, 20.235], [3.324, 2.006, 18.487], [6.741, 5.397, 15.802], [3.6, 3.34, 20.199], [3.567, 9.489, 23.929], [7.069, 5.709, 22.542], [1.818, 10.636, 24.351], [10.585, 3.261, 20.296], [5.316, 10.636, 24.352], [1.814, 8.194, 24.304], [8.819, 5.382, 24.358], [3.545, 3.536, 16.674], [7.127, 7.265, 16.748], [7.067, 9.488, 23.932], [5.512, 9.693, 20.086], [1.817, 6.823, 22.834], [7.068, 0.456, 22.537], [3.565, 8.234, 22.349], [7.342, 7.184, 18.738], [8.822, 1.057, 16.802], [3.716, 8.611, 16.498], [2.863, 7.482, 18.355], [5.733, 2.02, 12.683], [0.254, 7.958, 16.714], [5.362, 8.075, 17.558], [10.076, 0.327, 14.03], [1.116, 5.78, 16.815], [1.294, 1.822, 14.247], [7.507, 3.371, 16.721], [5.33, 1.242, 14.646], [10.038, 5.098, 12.687], [3.483, 2.175, 15.016], [7.386, 4.518, 18.48], [10.594, 4.679, 18.871], [10.554, 9.859, 18.582], [4.276, 9.988, 13.864], [8.901, 9.329, 13.551], [9.548, 3.758, 16.707], [1.947, 9.639, 16.459], [7.431, 2.07, 10.636], [1.768, 9.599, 20.465], [3.302, 4.578, 18.384], [8.92, 6.415, 17.002], [1.89, 4.369, 20.527], [5.265, 0.719, 18.595]]}, "run_times": ["melt and quench of 2 cells with the learned potential PET-MAD, 64 runs (170 atoms): 2,748 to 5,863 s each on 4 vCPUs (AMD EPYC, Intel Xeon).", "r²SCAN relaxation in VASP, 128 runs (170 atoms): 1,240 to 6,112 s each on 16 vCPUs (AMD EPYC, Intel Xeon).", "HSE06 single point in VASP, 4 runs (170 atoms): 1,778 to 3,280 s each on 16 vCPUs (AMD EPYC)."]}